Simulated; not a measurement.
{"fragment": "CO2", "formula": "CO2", "face": "CoAl(110)", "about": "Part of a network of reactions for the thermal atomic layer deposition of CoAl on itself. The slab was cut from the crystal at rev-vdW-DF2's lattice (a = 2.839 Å), and is 6.2 Å thick, with its lowest 50% of atoms held and Al and Co outermost. It's the face that NiAl and RhAl have lowest in rev-vdW-DF2, and its surface energy is 5% above that of CoAl's own lowest, (210), at the middle of the film's range of chemical potentials. In rev-vdW-DF2's tests of this slab with Cl, CO and an adatom, a finer k-mesh than the energies' moved an energy of adsorption by up to 0.02 eV (0.8%), a wider cell (where the site was the same) by 0.006 eV (0.3%), and more held layers by 0.04 eV (1.9%), where the percentages are of those energies' mean size. The clean slab has no moment in rev-vdW-DF2, but r²SCAN+rVV10 has a magnetic state that is 41 meV an atom lower, which isn't used.", "method": "Plane-wave PAW DFT. rev-vdW-DF2 made the structures and vibrations, from starts that learned potentials proposed, and r²SCAN+rVV10, optB88-vdW and RPBE are single points on those structures. optB88-vdW is close kin to rev-vdW-DF2, so their agreement shows little, and RPBE has no dispersion, so it binds large fragments too weakly. A star marks what is adsorbed. Each fragment is alone in its cell on a clean face, where a film that grows is crowded and rough. Energies are electronic, with no zero-point energy unless they say so. The slab is Al32Co32, with its lowest 32 atoms held, in a cell of 0.91 nm² by 22.5 Å, with a dipole correction. Its k-mesh is 2×2 shifted for structures and 3×3 shifted for energies, which are extrapolated from a Gaussian smearing of 0.2 eV. Each energy had a search for lower electronic states. rev-vdW-DF2's also tested for a magnet, and the other methods have spin only where it found one. Free molecules and solids were relaxed in rev-vdW-DF2 too, in cells and meshes of their own, and each method has one cutoff for them and the slab. Atoms count as bonded within 1.22 times the sum of their covalent radii plus 0.1 Å, and hollows of different stacking aren't told apart. Wavenumbers are with the slab held still, so by the reduced mass the stretch of a bond to one of its atoms is too low, by up to about half where that atom is much the lighter.", "search": "The learned potential PET-MAD relaxed 112 starts, which were made by docking it at random sites. It then tried 64 changes to the lowest. Another learned potential relaxed 144 more starts. DFT relaxed 3 of the proposed structures.", "known_errors": ["Against 9 binding energies of H, O and small molecules on Ru, Rh and Ir, derived from measurements, the mean absolute error was 0.33 eV (29% of the mean size) in rev-vdW-DF2, 0.49 (43%) in r²SCAN+rVV10, 0.33 (29%) in optB88-vdW and 0.29 (25%) in RPBE. In rev-vdW-DF2, all of them were too strong. RPBE's error is mostly that of NH₃ and two alkanes, which it binds too weakly or not at all. In rev-vdW-DF2, 7 differences between them of over 0.2 eV (0.61 on average) were 25% off, and 100% had the right sign. So rev-vdW-DF2 missed our pass mark (0.2 eV and 25%, with differences under 50% off and 85% right in sign). Trends between faces are barely tested. No measured case had a halogen, a precursor or a large ligand, or was on Mo or a compound.", "A random 75 early fragments were searched again, about three times as hard and from another seed. In rev-vdW-DF2 that found a state over 0.1 eV lower (3% of a mean formation energy) in 6 of them, by at most 0.8 eV. The larger ones among them had had about 50 to 65 starts on PET-MAD, where later ones have 112."], "first_starts_that_became_something_else_on_PET-MAD": {"CO* + O*": 18}, "adsorption_energy_eV": {"reaction": "CO2(g) → CO2*", "rev-vdW-DF2": -0.89, "r²SCAN+rVV10": -1.02, "optB88-vdW": -0.91, "RPBE": 0.01, "range": "1.03 eV, 146% of their mean size (0.13 eV without RPBE)", "signs": "too near zero to tell"}, "formation_energy_eV": {"reaction": "2 H2O(g) + CH4(g) → CO2* + 4 H2(g)", "rev-vdW-DF2": 1.09, "r²SCAN+rVV10": 1.31, "optB88-vdW": 0.96, "RPBE": 2.03, "range": "1.07 eV, 79% of their mean size (0.35 eV without RPBE)", "signs": "agree"}, "desorption": {"about": "Whole, by detailed balance with an ideal gas, assuming that every collision sticks with no barrier, on 15 sites a nm². It may react sooner. The adsorbate's atoms vibrate harmonically on a rigid slab, with imaginary modes and those under 50 cm⁻¹ raised to that, which understates the entropy of what is loosely bound.", "°C": [200, 300, 400], "rev-vdW-DF2_zero_point_change_on_adsorbing_eV": -0.02, "free_energy_of_adsorption_at_10_Pa_eV": {"rev-vdW-DF2": [0.28, 0.53, 0.77], "r²SCAN+rVV10": [0.15, 0.4, 0.65], "optB88-vdW": [0.26, 0.51, 0.75]}, "log10_rate_constant_per_s": {"rev-vdW-DF2": [7.0, 8.7, 9.8], "r²SCAN+rVV10": [5.7, 7.6, 8.9], "optB88-vdW": [6.8, 8.5, 9.6], "range": [1.3, 1.1, 0.9]}, "unbound_at_this_structure_or_too_weakly_bound_for_a_rate_in": ["RPBE"]}, "in_rev-vdW-DF2": {"bonded": "O to 1 Al and 1 Co; C to 2 Al and 2 Co; O to 1 Al", "bonds_to_the_slab_Å": {"O1–Al(s)": [1.92], "O1–Co(s)": [2.22], "C2–Co(s)": [1.88, 2.16], "C2–Al(s)": [2.28, 2.53], "O3–Al(s)": [1.91]}, "own_bonds_Å": {"O1–C2": 1.34, "C2–O3": 1.31}, "bader_charge_e": -1.56, "bader_charges_e": {"O1": -1.23, "C2": 0.92, "O3": -1.25}, "work_function_eV": {"clean": 5.0, "with_it": 5.41}, "d_band_centre_of_the_bonded_atoms_when_clean_eV": -0.72, "largest_move_of_a_slab_atom_Å": 0.37, "wavenumbers_cm-1": "151 167 235 345 370 420 715 1056 1243", "poses_and_their_eV_above_it_on_the_structures_mesh": [["O to 1 Al and 1 Co; C to 2 Al and 2 Co; O to 1 Al", 0.0], ["C to 1 Co; O to 1 Al and 1 Co", 0.2], ["O to 1 Al (×2); C to 2 Al and 1 Co", 0.49]], "structure_Å": "O1 0.00 0.00 1.59; C2 0.48 -1.21 1.27; O3 1.47 -1.71 1.96; Al(s) -1.24 0.27 0.15; Co(s) 1.31 0.14 -0.20; Al(s) 2.28 -2.23 0.31; Co(s) -0.27 -2.10 -0.21"}, "run_times": ["a search for a fragment's poses with the learned potential PET-MAD (67 atoms): 653 s on 16 vCPUs (AMD EPYC).", "relaxations with a learned potential, and not DFT (67 atoms): 19 s on one shared H100.", "rev-vdW-DF2 relaxation of a slab, 4 runs (64 to 67 atoms): 17 to 98 s each on 16 vCPUs (AMD EPYC).", "rev-vdW-DF2 single point on a slab, with a search for lower electronic states, 3 runs (64 to 67 atoms): 11 to 382 s each on 16 vCPUs (AMD EPYC).", "r²SCAN+rVV10 single point on a slab, with a search for lower electronic states, 2 runs (64 to 67 atoms): 62 to 117 s each on 16 vCPUs (AMD EPYC).", "optB88-vdW single point on a slab, with a search for lower electronic states, 2 runs (64 to 67 atoms): 23 to 62 s each on 16 vCPUs (AMD EPYC).", "RPBE single point on a slab, with a search for lower electronic states, 2 runs (64 to 67 atoms): 15 to 38 s each on 16 vCPUs (AMD EPYC).", "rev-vdW-DF2 force constants of an adsorbate by finite differences in the DFT code (67 atoms): 255 s on 16 vCPUs (AMD EPYC)."]}